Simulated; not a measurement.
{"formula": "GaAl3N4", "space_group": "Pm", "property": "point defect", "of": {"defect": "interstitial H"}, "method": {"name": "r²SCAN supercell at one k-point, searched from several starting structures in PBEsol, corrected for its size, and set against HSE06's band edges", "program": "VASP 6.6.1, with our DFT code for the band edges and the permittivity, and pydefect 0.10.1 for the correction", "known_error": "Hydrogen's levels were 0.07 eV from measured ones on average in eight semiconductors, though in wide gaps it came out deep where a shallow state is also seen; formation energies were 0.5 eV off for Schottky and Frenkel pairs, nearly all in halides, and a like calculation of neutral oxygen vacancies was 0.8 eV off."}, "notes": ["Charges from +1 to −1 were calculated, in a supercell of 64 atoms whose images lie 9.7 Å apart. There, at one mean-value k-point, away from Γ, VASP relaxed eleven defect structures with PBEsol, and then, with r²SCAN, the best at each charge that the defect held. A relaxation stops, often at its first step in the second functional, once it is predicted to gain under 4 meV more in the first or 8 meV in the second, and that gain is counted. One that runs out of steps may have up to 50 meV left. The size correction (after Kumagai and Oba) uses a static permittivity of 8.1 to 9.4 by axis.", "Only its likeliest places were calculated, so a lower one may have been missed. Only the nearest neighbours are listed, so longer bonds may be left out. HSE06 often makes so wide a gap too narrow, by a few tenths of an eV or, in the widest, by over 2 eV, so levels may lie further from one edge or both than is given, and one just inside the true gap may be missed. The edges' error also passes into the formation energies of charged states, and of those with a shallow or localised carrier.", "The remaining notes are on the crystal's structure and ground state.", "The gap in r²SCAN is typically 20 to 30% too narrow, by our tests."], "caution": "Some of these results are doubtful; see the notes after them.", "structure": {"cell": {"a": 5.038, "b": 3.125, "c": 5.411, "beta": 90.04}, "sites": [["Ga", "1a", 0, 0, 0], ["Al", "1a", 0.4985, 0, 0.3346], ["Al", "1b", 0.4988, 0.5, 0.8313], ["Al", "1b", 0.9992, 0.5, 0.4989], ["N", "1a", 0.3888, 0, 0.9999], ["N", "1a", 0.8761, 0, 0.3403], ["N", "1b", 0.3768, 0.5, 0.4991], ["N", "1b", 0.8741, 0.5, 0.8255]], "relaxed_in": "r²SCAN", "starting_structure": "a calculated one from the Materials Project"}, "values": {"host_band_gap_eV": 4.93, "stable_charges": [1, -1], "transition_levels": [{"charges": "+1/-1", "above_valence_band_eV": 3.03, "below_conduction_band_eV": 1.9}], "formation_energy_with_fermi_level_at_valence_band_top_eV": {"+1": -0.14, "0": 3.61, "-1": 5.93}, "formation_energy_with_fermi_level_in_mid_gap_eV": 2.33, "growth_for_these_energies": {"favours_the_defect": "most", "chemical_potentials_from_elements_at_0_K_eV": {"H": -0.71}, "in_equilibrium_with": ["H₂ gas at 1000 K and 1 bar"]}}, "ground_state": {"method": "r²SCAN", "program": "our DFT code", "energy_above_hull_meV_per_atom": 4, "magnetic_order": "none"}, "notes_on_the_results": {"notes": ["Aligned by the mean electrostatic potential, HSE06's valence-band top lies 0.64 eV below r²SCAN's, and its conduction-band bottom 0.13 eV above r²SCAN's, whose gap is 4.16 eV with the supercell's settings. Unless it is said below, a deep level stays put while those edges move, so its depth changes by that edge's shift.", "The level (+1/−1) takes more than one electron at once (negative U), and there the charge 0 lies 0.72 eV higher.", "At a charge of +1, it has 1 N at 1.05 Å. At a charge of −1, it has 3 Al at 1.75 Å.", "H₂ is taken as no richer than at 1000 K and 1 bar, and all else is at 0 K. With the Fermi level less than 0.14 eV above the valence-band top its energy is below zero, so it would form until it had pushed the Fermi level back.", "Another form of this crystal is 3 meV per atom lower, so this one may be unstable to a distortion that this supercell can't hold."]}, "run_times": {"this_property": ["Our DFT code, r²SCAN single point (8 atoms, 108 k-points): 5 s on 4 vCPUs (AMD EPYC 9R45).", "Our DFT code, HSE06 single point with band energies (8 atoms, 72 k-points, bands at 2 k-points): 32 s on 16 vCPUs (Intel Xeon).", "Our DFT code, r²SCAN single point with band energies (8 atoms, 216 k-points, bands at 4 k-points): 9 s on 4 vCPUs (Intel Xeon Platinum 8375C).", "Our DFT code, r²SCAN DFPT Γ-point phonons, permittivity and Born charges with their ground state (8 atoms, 108 k-points, further k-points of its own for the field's response): 11 s on 16 vCPUs (Intel Xeon).", "pydefect, finite-size charge corrections, 11 runs: 2 s each on 4 vCPUs (Intel Xeon), summing to 22 s.", "Its runs, timed or not, include those on the perfect crystal, and any on an element, but not those behind its hull of competing phases."]}}